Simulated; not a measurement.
{"formula": "InTa(PO4)2", "space_group": "C2/m", "property": "Seebeck coefficient against doping and temperature", "of": {"carriers": "holes"}, "method": {"name": "Boltzmann equation at a constant relaxation time, on r²SCAN's bands with spin–orbit coupling", "program": "The DFT code and BoltzTraP2 26.3.1", "known_error": "In our only tests with gaps over 1 eV in r²SCAN, on three oxides and TiCoSb, whose gaps reach 2.2 eV, it fell short of all 14 measured coefficients, typically by a third. Our checks add no k-points between the lines that a note describes, so a value can occasionally be off by several times what they show, above all where many bands cross near an edge, as in a supercell."}, "notes": ["Each mass is that of one parabolic band with as many holes and the same conductivity or Seebeck coefficient.", "The values without an axis are for grains of all orientations side by side. In so low a symmetry the axes are the conductivity's principal ones, which are found anew at each doping and temperature.", "While one sign of carrier conducts, the coefficient depends on how the relaxation time changes with energy, and not on its length. The second set of values has scattering in proportion to the density of states, which in doped crystals missed measurements by more, nearly always falling short, and sometimes had the wrong sign.", "Doping only moves the Fermi level in the static crystal's bands, which is crude at 10²¹ per cm³. Phonon drag and polarons are left out, and whether the crystal can be so doped or so heated isn't calculated.", "The remaining notes are on the crystal's structure and ground state.", "The gap in r²SCAN is typically 20 to 30% too narrow, by our tests."], "caution": "Some of these results are doubtful; see the notes after them.", "structure": {"cell": {"a": 8.621, "b": 5.242, "c": 8.384, "beta": 91.5}, "sites": [["In", "2a", 0, 0, 0], ["Ta", "2c", 0, 0, 0.5], ["P", "4i", 0.3518, 0, 0.7034], ["O", "4i", 0.2127, 0, 0.581], ["O", "4i", 0.3064, 0, 0.8722], ["O", "8j", 0.0491, 0.2633, 0.3411]], "relaxed_in": "r²SCAN", "starting_structure": "a calculated one from the Alexandria database"}, "values": {"net_doping_per_cm3": [1e+18, 1e+19, 1e+20, 1e+21], "seebeck_coefficient_microvolt_per_K": {"300 K": [733, 534, 337, 150], "600 K": [788, 590, 391, 192], "900 K": [806, 608, 409, 207]}, "seebeck_coefficient_with_scattering_by_density_of_states_microvolt_per_K": {"300 K": [696, 498, 304, 143], "600 K": [803, 605, 407, 219], "900 K": [840, 642, 443, 246]}, "seebeck_coefficient_by_axis_microvolt_per_K": {"best conducting": {"300 K": [728, 529, 332, 143], "600 K": [781, 583, 384, 185], "900 K": [800, 601, 402, 200]}, "second": {"300 K": [783, 584, 386, 185], "600 K": [817, 619, 420, 216], "900 K": [826, 627, 428, 224]}, "third": {"300 K": [669, 470, 273, 85], "600 K": [729, 531, 332, 134], "900 K": [766, 568, 369, 173]}}, "conductivity_over_relaxation_time_1e18_per_ohm_m_s": {"300 K": [0.0059, 0.059, 0.59, 5.3], "600 K": [0.0049, 0.049, 0.49, 4.6], "900 K": [0.0043, 0.043, 0.43, 4.1]}, "conductivity_over_relaxation_time_by_axis_1e18_per_ohm_m_s": {"best conducting": {"300 K": [0.012, 0.12, 1.2, 10], "600 K": [0.0094, 0.093, 0.93, 8.7], "900 K": [0.008, 0.08, 0.79, 7.5]}, "second": {"300 K": [0.0038, 0.038, 0.39, 4.3], "600 K": [0.0043, 0.043, 0.43, 4.4], "900 K": [0.0043, 0.043, 0.43, 4.3]}, "third": {"300 K": [0.0021, 0.02, 0.19, 1.2], "600 K": [0.001, 0.01, 0.099, 0.78], "900 K": [0.00071, 0.007, 0.069, 0.59]}}, "fermi_level_below_the_valence_band_top_eV": {"300 K": [-0.16, -0.1, -0.04, 0.03], "600 K": [-0.37, -0.25, -0.13, 0.0], "900 K": [-0.59, -0.42, -0.24, -0.04]}, "conductivity_mass_in_electron_masses": {"300 K": [4.8, 4.8, 4.8, 5.3], "600 K": [5.8, 5.8, 5.8, 6.1], "900 K": [6.5, 6.5, 6.6, 6.8]}, "seebeck_mass_in_electron_masses": {"300 K": [6.4, 6.4, 6.4, 6.1], "600 K": [4.9, 4.9, 4.9, 4.5], "900 K": [3.8, 3.8, 3.7, 3.4]}, "highest_power_factor_over_relaxation_time_1e10_W_per_m_K2_s": {"300 K": 12, "600 K": 17, "900 K": 18}, "doping_at_that_power_factor_per_cm3": {"300 K": 8e+20, "600 K": 1e+21, "900 K": 1e+21}, "seebeck_coefficient_at_that_power_factor_microvolt_per_K": {"300 K": 168, "600 K": 192, "900 K": 207}, "gap_of_these_bands_eV": 2.8}, "ground_state": {"method": "r²SCAN", "program": "dft", "energy_above_hull_meV_per_atom": 76, "magnetic_order": "none"}, "notes_on_the_results": {"notes": ["The bands have a gap of 2.80 eV, against a gap of 2.87 eV without spin–orbit coupling.", "Within 0.3 eV of their top, the valence bands have maxima at the zone-boundary point k = (1, 0, −0.5) (one valley). Here k is in the reciprocal axes of the conventional cell. Valleys with a barrier of under 15 meV between them count as one. Where two bands cross, the interpolation can make the crossing look like a valley.", "The sums count the calculated bands' states within 1.2 eV of the band edges, with BoltzTraP2's limit on the Fermi function's argument (fd._FD_XMAX) set to 60. For the second set, our script finds the mean squared velocity at each energy in bins of 0.005 meV, on up to eight randomly shifted k-meshes.", "BoltzTraP2 interpolated the bands from 462 k-points that symmetry leaves distinct, and misses further points near the edges by about 1 meV. The crystal's lattice planes lie up to 8.4 Å apart, so each k-point near a band edge was put on a line of 12 across the zone, at right angles to those planes. As a check, the sums were repeated with lines of half as many, and with a Fourier series that is smoother from one line to the next, each time with other random shifts. That changes the given tables of Seebeck coefficients and conductivities by 1% or less, with a coefficient's size taken as at least 86 μV/K and at most 500.", "The highest power factor is sought among the dopings of 10¹⁷ to 10²¹ per cm³ that give the coefficient the carriers' own sign, and leave the Fermi level within 0.5 eV of the gap. At 600 and 900 K it is still rising at one of those limits."]}, "run_times": {"this_property": ["r²SCAN+SOC single point with band energies, 2 runs (12 atoms, 48 k-points): 28 s (bands at 70 k-points) and 61 s (bands at 133 k-points) on 16 vCPUs (Intel Xeon).", "r²SCAN+SOC single point with band energies, 2 runs (12 atoms, 48 k-points): 2.2 min (bands at 151 k-points) and 5.8 min (bands at 150 k-points) on 4 vCPUs (Intel Xeon).", "BoltzTraP2, band interpolation and Boltzmann transport, 3 runs (12 atoms, 5 bands): from 8 s to 14 s (both of those: 462 irreducible k-points) on 4 vCPUs (AMD EPYC), summing to 35 s.", "BoltzTraP2, band interpolation and search for valleys (12 atoms, 5 bands, 167 irreducible k-points): 2 s on 4 vCPUs (AMD EPYC).", "Together these used 58 vCPU-minutes."]}}